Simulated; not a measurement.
{"formula": "K3Ag2Zr4F23", "space_group": "P2_1/c", "property": "band gap", "method": {"name": "HSE06, without phonons or spin–orbit coupling", "program": "dft", "known_error": "We have no test on such magnets, and in our tests on 44 magnetic insulators of 3d metals HSE06 missed the measured gap by 0.7 eV on average."}, "notes": ["The least direct gap is taken within one spin.", "Coordinates of k are in the reciprocal axes of the conventional cell.", "The remaining notes are on the crystal's structure and ground state.", "r²SCAN can choose the wrong magnetic order, or give one to a crystal that really has none."], "caution": "The crystal's structure or ground state is in some doubt; see the notes after the results.", "values": {"band_gap_eV": 3.15, "gap_type": "between opposite spins", "valence_top_at": "zone-boundary point k = (0.5, 0, 0)", "conduction_bottom_at": "Γ", "least_direct_gap_eV": 3.16, "least_direct_gap_at": "Γ", "sizes_of_the_largest_moments_within_atomic_spheres_μB": {"Ag": 0.64, "F": 0.11}}, "structure": {"cell": {"a": 7.891, "b": 11.073, "c": 10.257, "beta": 96.68}, "sites": [["K", "2a", 0, 0, 0], ["K", "4e", 0.2783, 0.0253, 0.3689], ["Ag", "4e", 0.1884, 0.1567, 0.6916], ["Zr", "4e", 0.1618, 0.6955, 0.1629], ["Zr", "4e", 0.4705, 0.6848, 0.4552], ["F", "2b", 0.5, 0, 0], ["F", "4e", 0.0108, 0.2158, 0.496], ["F", "4e", 0.0224, 0.1436, 0.2296], ["F", "4e", 0.023, 0.6398, 0.7098], ["F", "4e", 0.1266, 0.5214, 0.0956], ["F", "4e", 0.2609, 0.6461, 0.5611], ["F", "4e", 0.3057, 0.5823, 0.3094], ["F", "4e", 0.3157, 0.7068, 0.8145], ["F", "4e", 0.3546, 0.1386, 0.1601], ["F", "4e", 0.355, 0.1919, 0.8845], ["F", "4e", 0.3906, 0.151, 0.5826], ["F", "4e", 0.3827, 0.6585, 0.0668]], "relaxed_in": "r²SCAN", "starting_structure": "a measured one from the Crystallography Open Database"}, "ground_state": {"method": "r²SCAN", "program": "dft", "energy_above_hull_meV_per_atom": 2, "band_gap_eV": 1.33, "magnetic_order": "ferromagnetic", "kind_of_order_is_decided_in_this_method": false}, "notes_on_the_results": {"notes": ["The valence top is in the majority spin, and the conduction bottom in the other.", "The remaining notes are on the crystal's structure and ground state.", "The magnetic order is undecided, since the lowest states are too close to rank with confidence.", "The gap depends on the order: in r²SCAN and on the same k-points, another state, with opposed spins and no net moment, has a gap that is 0.07 eV wider."]}, "run_times": {"this_property": ["HSE06 single point with band energies (64 atoms, 6 k-points, bands at 6 k-points, spin-polarised): 1.8 min on 32 vCPUs (AMD EPYC)."]}}